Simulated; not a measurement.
{"formula": "ZrS3", "space_group": "P2_1/m", "property": "surface energy and band edges", "of": {"face": "(0 0 1)", "termination": "2 S, with Zr at 1.57 Å beneath it as cut"}, "method": {"name": "r²SCAN+rVV10 on a slab, with HSE06 for the band edges that are marked so", "program": "dft", "known_error": "In our tests on ten faces, ionisation energies were on average 0.4 eV off in HSE06 and 0.8 in r²SCAN, and up to 1.1 and 1.7 too low (MgO), and seven faces' affinities 0.3 and 0.4 eV off on average, and up to 0.9 and 1.2; the surface energy is untested."}, "notes": ["Layers, chains or molecules can stay where the learned potential left them, with forces under the limit, so the outer atoms' moves are unsure.", "The cut breaks no bond between nearest neighbours.", "The slab is bare and stoichiometric. A learned potential (PET-OMat) chose its cut and starting positions, from which r²SCAN+rVV10 relaxed it, with its middle held. A reconstruction may have been missed.", "The remaining notes are on the crystal's structure and ground state.", "The gap in r²SCAN+rVV10 is typically 20 to 30% too narrow, by our tests."], "values": {"surface_energy_J_per_m2": 0.17, "cleavage_energy_meV_per_A2": 20.7, "ionisation_energy_eV": 6.28, "electron_affinity_eV": 4.85, "ionisation_energy_hse06_eV": 6.61, "electron_affinity_hse06_eV": 4.63, "gap_at_face_eV": 1.44, "tensile_surface_stress_averaged_over_directions_N_per_m": -0.1, "outer_atoms_move_out_from_slab_middle_A": {"S": 0.01}}, "structure": {"cell": {"a": 5.147, "b": 3.637, "c": 9.014, "beta": 97.38}, "sites": [["Zr", "2e", 0.2153, 0.25, 0.3453], ["S", "2e", 0.0274, 0.25, 0.8284], ["S", "2e", 0.626, 0.25, 0.8316], ["S", "2e", 0.7375, 0.25, 0.4456]], "relaxed_in": "r²SCAN+rVV10", "starting_structure": "a calculated one from the Materials Project", "slab": {"atoms": 24, "thickness_A": 26.8, "surface_cell": {"a": 3.64, "b": 5.15, "gamma": 90.0}}}, "ground_state": {"method": "r²SCAN+rVV10", "program": "dft", "energy_above_hull_meV_per_atom": 0, "magnetic_order": "none"}, "run_times": {"this_property": ["The learned potential PET-OMat, first guess at the structure, which DFT may not use (8 atoms): 8 s on 4 vCPUs (AMD EPYC).", "The learned potential PET-OMat, screening and relaxations of candidate slabs, 3 runs (at most 128 atoms): from 48 s (1 face) to 2.7 min (13 faces) on 16 vCPUs (AMD EPYC), summing to 4.5 min.", "r²SCAN+rVV10 relaxation in a fixed cell, 8 runs (cell with vacuum): from 29 s (24 atoms, 20 k-points, 2 steps) to 4.7 min (32 atoms, 10 k-points, 8 steps) on 16 vCPUs (AMD EPYC), summing to 16 min.", "r²SCAN+rVV10 single point, 9 runs: from 5 s (8 atoms, 72 k-points) to 99 s (32 atoms, 4 k-points, cell with vacuum) on 4 vCPUs (AMD EPYC), summing to 5.3 min.", "r²SCAN+rVV10 single point, 6 runs (cell with vacuum): from 15 s (24 atoms, 24 k-points) to 51 s (48 atoms, 12 k-points) on 16 vCPUs (AMD EPYC), summing to 3.0 min.", "r²SCAN+rVV10 single point with band energies, 4 runs (cell with vacuum): from 25 s (24 atoms, 24 k-points, bands at 33 k-points) to 1.9 min (48 atoms, 12 k-points, bands at 21 k-points) on 16 vCPUs (AMD EPYC), summing to 4.5 min.", "r²SCAN+rVV10 single point with band energies, 2 runs (8 atoms, bands at 1 k-point): 8 s (50 k-points) and 11 s (96 k-points) on 4 vCPUs (AMD EPYC).", "HSE06 single point with band energies (8 atoms, 96 k-points, bands at 3 k-points): 45 s on 16 vCPUs (AMD EPYC).", "HSE06 single point, 4 runs (cell with vacuum): from 49 s (16 atoms, 12 k-points) to 4.8 min (24 atoms, 8 k-points) on 16 vCPUs (AMD EPYC), summing to 14 min.", "Together these used 12 vCPU-hours.", "These runs were for 4 cuts of its faces together."]}}